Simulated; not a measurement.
{"formula": "Cs6WP4", "space_group": "P6_3mc", "property": "band gap", "method": {"name": "HSE06, without phonons or spin–orbit coupling, but for the values that name the coupling", "program": "dft", "known_error": "In our tests on 150 semiconductors to which it gave 1 to 4 eV, HSE06 missed the measured gap by 0.3 eV on average, and was up to about 1 eV too narrow in ionic ones."}, "notes": ["HSE06's band edges were sought on its k-mesh, at points where the ground state's bands lie at or near their edges, and where its own levels pointed to a narrower gap. So a place that symmetry doesn't fix is usually taken from those bands, and is only rough.", "The change that spin–orbit coupling makes to the gap is from HSE06 made self-consistent with it.", "Coordinates of k are in the reciprocal axes of the conventional cell."], "structure": {"cell": {"a": 10.654, "c": 8.671}, "sites": [["Cs", "6c", 0.1454, 0.8546, 0], ["Cs", "6c", 0.4623, 0.5377, 0.3095], ["W", "2b", "1/3", "2/3", 0.7097], ["P", "2b", "1/3", "2/3", 0.9756], ["P", "6c", 0.2139, 0.7861, 0.6261]], "relaxed_in": "r²SCAN+rVV10", "starting_structure": "a calculated one from the Alexandria database"}, "values": {"band_gap_eV": 1.09, "gap_type": "indirect", "valence_top_at": "Γ", "conduction_bottom_at": "K", "least_direct_gap_eV": 1.24, "least_direct_gap_at": "near k = (0.2, 0.07, 0)", "band_gap_with_spin_orbit_eV": 1.08, "least_direct_gap_with_spin_orbit_eV": 1.23}, "ground_state": {"method": "r²SCAN+rVV10", "program": "dft", "energy_above_hull_meV_per_atom": 0, "band_gap_eV": 0.6, "band_gap_with_spin_orbit_eV": 0.6, "magnetic_order": "none"}, "run_times": {"this_property": ["HSE06 single point with band energies, 2 runs (22 atoms): 16 s (2×2×2 k-mesh, bands at 2 k-points) and 79 s (3×3×3 k-mesh, bands at 5 k-points) on 32 vCPUs.", "HSE06+SOC single point with band energies (22 atoms, 2×2×2 k-mesh, bands at 2 k-points): 4.4 min on 32 vCPUs (Intel Xeon).", "Together these used 3.2 vCPU-hours."]}}